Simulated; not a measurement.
{"series": "Non-metal atoms through monolayer h-BN with a single B vacancy whose 3 rim atoms are replaced by O", "what_changes": "the atom", "about": "These values are gathered from the members' own records, and the series may have further members that aren't given here. A pair of members is compared in the methods that have both. The methods disagree on it if two put it in opposite orders, each by more than any stated margin, and it's otherwise too close to tell if one is within that margin. Signs are counted likewise. A percentage is null where the mean size is within the margin. Agreement between methods doesn't show that they're right.", "quantities": [{"quantity": "the barrier for one neutral atom to pass through, from where it lands on the upper face (0 where it falls into the opening; a low one can hide a deep trap, as it leaves out the energy to get away), in eV", "methods_and_checks": ["Plane-wave PAW DFT in VASP 6.6.1, on a neutral, free-standing sheet. r²SCAN+rVV10 (in TaS₂ and NbS₂, rev-vdW-DF2) relaxed the minima and paths, which the learned potential PET-MAD-S 1.6 proposed, and the other functionals are single points at its structures. Energies are static, with no zero-point terms. This kind missed its only measured barrier: r²SCAN+rVV10 gives 4.2 eV for H through flat graphene, four times the 1.0 eV that one lab infers for it (Sun et al., arXiv:1912.09220), perhaps of another process. H's binding to graphene is within 3% of a value inferred from its lifetime on graphite, and Si's bond in graphene's vacancy within 4% of its imaged length. Six of seven observed sites or moments are right. The exception is H on h-BN, which is seen on B in a thin film, and here rests unbonded. Nothing is checked for the chalcogenides, or for a barrier at a defect. The search can miss a lower path or minimum. Two random cases that were searched again, harder and from another seed, gave the same within 1 meV, which is too few to say how often. The cell's size is still untested for atoms. The other functionals are at the main one's lattice constant, so part of their spread is strain. In graphene and h-BN, RPBE gains about 0.8 eV for each Å by which the sheet's bonds lengthen in all, which can be most of a low barrier, and rev-vdW-DF2 a third of that. "], "members": [{"member": "H", "note": "In r²SCAN+rVV10 the top lies 1.1 eV over the free atom, so a landed atom leaves the sheet more easily than it passes, unless leaving has as high a barrier, which wasn't calculated.", "r²SCAN+rVV10": 1.16, "HSE06+D3(BJ)": 1.28, "rev-vdW-DF2": 0.9, "RPBE+D3(0)": 1.09}, {"member": "B", "note": "There is no barrier to give, as no path gave a reliable top. The guest is one of the sheet's own elements, so it can fill an empty site, or change places with one of the sheet's atoms. Only its own passage was searched, and such an exchange may be far easier, so no rate is given."}, {"member": "C", "note": "At the top the sheet's bonds are 0.20 Å longer in all than at the landing. By a fit across our cases, that alone lowers RPBE+D3(0)'s value by about 0.2 eV, as the sheet isn't at its own lattice constant, so the spread here isn't that of the fully relaxed methods.", "r²SCAN+rVV10": 0.92, "HSE06+D3(BJ)": 0.9, "rev-vdW-DF2": 0.8, "RPBE+D3(0)": 0.78}, {"member": "N", "note": "A trap lies on the path, out of which the atom has to climb about 1.3 eV in r²SCAN+rVV10, more than the barrier from above. The highest hop stays outside the sheet, on one face, so the crossing itself is easier than the barrier. In r²SCAN+rVV10 the top lies 0.9 eV over the free atom, so a landed atom leaves the sheet more easily than it passes, unless leaving has as high a barrier, which wasn't calculated. The top isn't a saddle, but the lowest point nearby at which the states of 1 and 3 μB cross in r²SCAN+rVV10, so this path changes its total spin there, and no rate is given. Only those two were calculated there. Each functional's energy is the mean of the two, with the weights at which r²SCAN+rVV10's forces cancel, and the top's moments, gaps and charge are those of the state of 1 μB. The guest is one of the sheet's own elements, so it can fill an empty site, or change places with one of the sheet's atoms. Only its own passage was searched, and such an exchange may be far easier, so no rate is given.", "r²SCAN+rVV10": 0.97, "HSE06+D3(BJ)": 1.08, "rev-vdW-DF2": 0.66, "RPBE+D3(0)": 0.72}, {"member": "O", "note": "The guest is one of the sheet's own elements, so it can fill an empty site, or change places with one of the sheet's atoms. Only its own passage was searched, and such an exchange may be far easier, so no rate is given.", "r²SCAN+rVV10": 1.19, "HSE06+D3(BJ)": 1.19, "rev-vdW-DF2": 1.06, "RPBE+D3(0)": 1.01}, {"member": "F", "r²SCAN+rVV10": 1.77, "HSE06+D3(BJ)": 1.55, "rev-vdW-DF2": 1.91, "RPBE+D3(0)": 1.68}, {"member": "Si", "note": "In r²SCAN+rVV10 the top lies 1.3 eV over the free atom, so a landed atom leaves the sheet more easily than it passes, unless leaving has as high a barrier, which wasn't calculated.", "r²SCAN+rVV10": 2.11, "HSE06+D3(BJ)": 2.18, "rev-vdW-DF2": 2.04, "RPBE+D3(0)": 2.2}, {"member": "P", "note": "In r²SCAN+rVV10 the top lies 2.2 eV over the free atom, so a landed atom leaves the sheet more easily than it passes, unless leaving has as high a barrier, which wasn't calculated. In r²SCAN+rVV10 the cell's moment is 3 μB at the upper landing and 1 at the top, so the barrier assumes that the spin changes freely on the way.", "r²SCAN+rVV10": 2.33, "HSE06+D3(BJ)": 2.37, "rev-vdW-DF2": 1.94, "RPBE+D3(0)": 2.09}, {"member": "S", "note": "In r²SCAN+rVV10 the top lies 1.7 eV over the free atom, so a landed atom leaves the sheet more easily than it passes, unless leaving has as high a barrier, which wasn't calculated.", "r²SCAN+rVV10": 2.54, "HSE06+D3(BJ)": 2.55, "rev-vdW-DF2": 2.35, "RPBE+D3(0)": 2.25}, {"member": "Cl", "note": "In r²SCAN+rVV10 the top lies 2.8 eV over the free atom, so a landed atom leaves the sheet more easily than it passes, unless leaving has as high a barrier, which wasn't calculated.", "r²SCAN+rVV10": 3.47, "HSE06+D3(BJ)": 3.4, "rev-vdW-DF2": 3.44, "RPBE+D3(0)": 3.38}, {"member": "Se", "note": "In r²SCAN+rVV10 the top lies 3.1 eV over the free atom, so a landed atom leaves the sheet more easily than it passes, unless leaving has as high a barrier, which wasn't calculated.", "r²SCAN+rVV10": 3.57, "HSE06+D3(BJ)": 3.65, "rev-vdW-DF2": 3.31, "RPBE+D3(0)": 3.23}, {"member": "Br", "note": "In r²SCAN+rVV10 the top lies 4.4 eV over the free atom, so a landed atom leaves the sheet more easily than it passes, unless leaving has as high a barrier, which wasn't calculated.", "r²SCAN+rVV10": 4.88, "HSE06+D3(BJ)": 4.84, "rev-vdW-DF2": 4.75, "RPBE+D3(0)": 4.69}], "agreement": {"margin": 0.1, "all methods": {"on_each_member's_sign": {"agree": 11, "disagree": 0}, "on_each_pair's_order": {"agree": 48, "disagree": 3, "too_close_to_tell": 4}}, "HSE06+D3(BJ) against r²SCAN+rVV10": {"on_each_member's_sign": {"agree": 11, "disagree": 0}, "on_each_pair's_order": {"agree": 52, "disagree": 0, "too_close_to_tell": 3}, "mean_difference": 0.00727, "mean_absolute_difference_as_percent_of_the_mean_size": 3.1, "mean_absolute_difference_in_changes_between_members_as_percent_of_their_mean_size": 7.4}, "rev-vdW-DF2 against r²SCAN+rVV10": {"on_each_member's_sign": {"agree": 11, "disagree": 0}, "on_each_pair's_order": {"agree": 49, "disagree": 0, "too_close_to_tell": 6}, "mean_difference": -0.159, "mean_absolute_difference_as_percent_of_the_mean_size": 8.1, "mean_absolute_difference_in_changes_between_members_as_percent_of_their_mean_size": 11.6}, "RPBE+D3(0) against r²SCAN+rVV10": {"on_each_member's_sign": {"agree": 11, "disagree": 0}, "on_each_pair's_order": {"agree": 50, "disagree": 1, "too_close_to_tell": 4}, "mean_difference": -0.163, "mean_absolute_difference_as_percent_of_the_mean_size": 7.9, "mean_absolute_difference_in_changes_between_members_as_percent_of_their_mean_size": 9.6}}}, {"quantity": "the atom's binding energy in the deepest minimum that was found at the opening with the sheet's atoms in their places, from the free atom (positive where it binds), in eV", "methods_and_checks": ["Plane-wave PAW DFT in VASP 6.6.1, on a neutral, free-standing sheet. r²SCAN+rVV10 (in TaS₂ and NbS₂, rev-vdW-DF2) relaxed the minima and paths, which the learned potential PET-MAD-S 1.6 proposed, and the other functionals are single points at its structures. Energies are static, with no zero-point terms. This kind missed its only measured barrier: r²SCAN+rVV10 gives 4.2 eV for H through flat graphene, four times the 1.0 eV that one lab infers for it (Sun et al., arXiv:1912.09220), perhaps of another process. H's binding to graphene is within 3% of a value inferred from its lifetime on graphite, and Si's bond in graphene's vacancy within 4% of its imaged length. Six of seven observed sites or moments are right. The exception is H on h-BN, which is seen on B in a thin film, and here rests unbonded. Nothing is checked for the chalcogenides, or for a barrier at a defect. The search can miss a lower path or minimum. Two random cases that were searched again, harder and from another seed, gave the same within 1 meV, which is too few to say how often. The cell's size is still untested for atoms. The other functionals are at the main one's lattice constant, so part of their spread is strain. In graphene and h-BN, RPBE gains about 0.8 eV for each Å by which the sheet's bonds lengthen in all, which can be most of a low barrier, and rev-vdW-DF2 a third of that. "], "members": [{"member": "H", "r²SCAN+rVV10": 0.07, "HSE06+D3(BJ)": 0.03, "rev-vdW-DF2": 0.08, "RPBE+D3(0)": 0.04}, {"member": "B", "r²SCAN+rVV10": 2.34, "HSE06+D3(BJ)": 2.25, "rev-vdW-DF2": 2.35, "RPBE+D3(0)": 2.35}, {"member": "C", "note": "In r²SCAN+rVV10 a minimum with an atom of the sheet out of its place lies 1.9 eV deeper.", "r²SCAN+rVV10": 1.6, "HSE06+D3(BJ)": 1.5, "rev-vdW-DF2": 1.72, "RPBE+D3(0)": 1.73}, {"member": "N", "note": "In r²SCAN+rVV10 a minimum with an atom of the sheet out of its place lies 0.56 eV deeper.", "r²SCAN+rVV10": 0.43, "HSE06+D3(BJ)": 0.43, "rev-vdW-DF2": 0.81, "RPBE+D3(0)": 0.77}, {"member": "O", "r²SCAN+rVV10": 1.7, "HSE06+D3(BJ)": 1.55, "rev-vdW-DF2": 2.09, "RPBE+D3(0)": 1.76}, {"member": "F", "r²SCAN+rVV10": 1.73, "HSE06+D3(BJ)": 1.23, "rev-vdW-DF2": 2.16, "RPBE+D3(0)": 1.88}, {"member": "Si", "r²SCAN+rVV10": 0.76, "HSE06+D3(BJ)": 0.76, "rev-vdW-DF2": 0.99, "RPBE+D3(0)": 0.91}, {"member": "P", "r²SCAN+rVV10": 0.15, "HSE06+D3(BJ)": 0.17, "rev-vdW-DF2": 0.17, "RPBE+D3(0)": 0.14}, {"member": "S", "r²SCAN+rVV10": 0.79, "HSE06+D3(BJ)": 0.83, "rev-vdW-DF2": 1.01, "RPBE+D3(0)": 0.74}, {"member": "Cl", "r²SCAN+rVV10": 0.63, "HSE06+D3(BJ)": 0.5, "rev-vdW-DF2": 0.73, "RPBE+D3(0)": 0.6}, {"member": "Se", "r²SCAN+rVV10": 0.49, "HSE06+D3(BJ)": 0.52, "rev-vdW-DF2": 0.7, "RPBE+D3(0)": 0.42}, {"member": "Br", "r²SCAN+rVV10": 0.52, "HSE06+D3(BJ)": 0.42, "rev-vdW-DF2": 0.58, "RPBE+D3(0)": 0.46}], "agreement": {"margin": 0.1, "all methods": {"on_each_member's_sign": {"agree": 11, "disagree": 0, "too_close_to_tell": 1}, "on_each_pair's_order": {"agree": 54, "disagree": 3, "too_close_to_tell": 9}}, "HSE06+D3(BJ) against r²SCAN+rVV10": {"on_each_member's_sign": {"agree": 11, "disagree": 0, "too_close_to_tell": 1}, "on_each_pair's_order": {"agree": 55, "disagree": 1, "too_close_to_tell": 10}, "mean_difference": -0.085, "mean_absolute_difference_as_percent_of_the_mean_size": 10.7, "mean_absolute_difference_in_changes_between_members_as_percent_of_their_mean_size": 17.3}, "rev-vdW-DF2 against r²SCAN+rVV10": {"on_each_member's_sign": {"agree": 11, "disagree": 0, "too_close_to_tell": 1}, "on_each_pair's_order": {"agree": 57, "disagree": 0, "too_close_to_tell": 9}, "mean_difference": 0.182, "mean_absolute_difference_as_percent_of_the_mean_size": 19.4, "mean_absolute_difference_in_changes_between_members_as_percent_of_their_mean_size": 21.7}, "RPBE+D3(0) against r²SCAN+rVV10": {"on_each_member's_sign": {"agree": 11, "disagree": 0, "too_close_to_tell": 1}, "on_each_pair's_order": {"agree": 57, "disagree": 1, "too_close_to_tell": 8}, "mean_difference": 0.0492, "mean_absolute_difference_as_percent_of_the_mean_size": 9.7, "mean_absolute_difference_in_changes_between_members_as_percent_of_their_mean_size": 16.3}}}]}